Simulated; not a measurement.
{"formula": "HgGa4P4Se", "space_group": "R3m", "property": "point defect", "of": {"defect": "Se vacancy"}, "method": {"name": "DD-RSH-CAM supercell at one k-point, with the atoms held where r²SCAN left them after a search in PBEsol, and corrected for its size", "program": "VASP 6.6.1, with our DFT code for the band gap and the permittivities, and pydefect 0.10.1 for the correction", "known_error": "Seven anion vacancies' levels were 0.2 eV from measured ones on average."}, "notes": ["Charges from +2 to −2 were calculated, in a supercell of 70 atoms whose images lie 10.3 Å apart. There, at one mean-value k-point, away from Γ, VASP relaxed 14 defect structures with PBEsol, and then, with r²SCAN, the best at each charge that the defect held. A relaxation stops, often at its first step in the second functional, once it is predicted to gain under 4 meV more in the first or 8 meV in the second, and that gain is counted. One that runs out of steps may have up to 50 meV left. The size correction (after Kumagai and Oba) uses a static permittivity of 12.9 to 14.5 by axis.", "VASP then ran DD-RSH-CAM on six of the defect's structures and on the perfect cell, with the atoms held. Those are the states that were stable in r²SCAN or might become so, and the hybrid hasn't tested any other charge. The valence-band top is the perfect cell's highest level, moved by r²SCAN's step from its k-point to the true top, and the gap of 1.8 eV is DD-RSH-CAM's by our DFT code. These values leave out spin–orbit coupling, which narrows the ground state's gap by 0.11 eV. DD-RSH-CAM's share of exact exchange falls from 100% at short range to 10% at long range, which is the inverse of the crystal's electronic permittivity, and is half way between at 0.4 Å.", "Only the nearest neighbours are listed, so longer bonds may be left out.", "The remaining notes are on the crystal's structure and ground state.", "With spin–orbit coupling a gap in r²SCAN is usually too narrow, so it needn't be nearer the real one than the gap without."], "caution": "Some of these results are doubtful; see the notes after them.", "structure": {"cell": {"a": 3.904, "c": 49.27}, "sites": [["Hg", "3a", 0, 0, 0], ["Ga", "3a", 0, 0, 0.1919], ["Ga", "3a", 0, 0, 0.398], ["Ga", "3a", 0, 0, 0.5885], ["Ga", "3a", 0, 0, 0.795], ["P", "3a", 0, 0, 0.0494], ["P", "3a", 0, 0, 0.2399], ["P", "3a", 0, 0, 0.4461], ["P", "3a", 0, 0, 0.843], ["Se", "3a", 0, 0, 0.6374]], "relaxed_in": "r²SCAN", "starting_structure": "a calculated one, made by putting other elements into a structure from the Materials Project or the Crystallography Open Database and relaxing it with the learned potential PET-OMat"}, "values": {"host_band_gap_eV": 1.75, "stable_charges": [2, 0, -2], "further_charges_may_be_stable": true, "transition_levels": [{"charges": "+2/0", "above_valence_band_eV": 0.15, "below_conduction_band_eV": 1.6}, {"charges": "0/-2", "above_valence_band_eV": 1.18, "below_conduction_band_eV": 0.57}]}, "ground_state": {"method": "r²SCAN", "program": "our DFT code", "energy_above_hull_meV_per_atom": 29, "magnetic_order": "none"}, "notes_on_the_results": {"notes": ["As the Fermi level rises through the gap, the defect's charge goes from +2 to 0, then −2. (+2/0) lies 0.15 eV above the valence-band top and 1.60 eV below the conduction-band bottom. It takes more than one electron at once (negative U), and there the charge +1 lies 0.23 eV higher. (0/−2) lies 1.18 eV above the valence-band top and 0.57 eV below the conduction-band bottom. It takes more than one electron at once, but there the charge −1 lies 0.04 eV higher, so near that a negative U isn't shown.", "Counting from the valence-band top, the study from r²SCAN's energies, in HSE06's gap of 1.6 eV, has (+2/0) at 0.04 eV; (0/−2) at 0.88 eV. That puts (+2/0) 1.59 eV and (0/−2) 0.76 eV below HSE06's conduction-band bottom.", "At a charge of +2, its nearest Ga (at first 2.41 Å away) moves about 0.45 Å outwards, and its 3 nearest Hg (at first 2.68 Å away) move about 0.2 Å outwards. At a charge of 0, its nearest Ga (at first 2.41 Å away) moves about 0.3 Å outwards, and its 3 nearest Hg (at first 2.68 Å away) move about 0.6 Å inwards. At a charge of −2, one Hg atom nearby moves 2.0 Å towards the site, and then has 1 Ga at 2.50 Å, 2 Se at 2.84 Å and 2 Hg at 2.87 Å.", "That near the valence-band top, and at so high a charge, (+2/0) may not lie in the gap at all, given the error of the correction for the cell's size.", "The remaining notes are on the crystal's structure and ground state.", "Without spin–orbit coupling, a narrow gap in r²SCAN of a compound of Sb, Te, Hg or Tl can be too wide as well as too narrow."]}, "run_times": {"this_property": ["Our DFT code, r²SCAN DFPT permittivity and Born charges with their ground state (10 atoms, 128 k-points, 1,024-point k-mesh for the density and further k-points of its own for the field's response): 1.9 min on 16 vCPUs (AMD EPYC).", "Our DFT code, RPA@r²SCAN dielectric matrix at one q-point with its ground state (10 atoms, 4 k-points, 904 empty bands, 150 eV screening cutoff): 10 s on 16 vCPUs (AMD EPYC).", "Our DFT code, DD-RSH-CAM single point (10 atoms, 100 k-points): 30 min on 16 vCPUs (AMD EPYC).", "Our DFT code, DD-RSH-CAM's screened stand-in single point with band energies (10 atoms, 100 k-points, bands at 2 k-points): 37 min on 16 vCPUs (AMD EPYC).", "Our DFT code, r²SCAN single point (10 atoms, 49 k-points): 11 s on 4 vCPUs (AMD EPYC).", "Our DFT code, HSE06 single point with band energies (10 atoms, 100 k-points, bands at 2 k-points): 40 min on 16 vCPUs (AMD EPYC).", "Our DFT code, r²SCAN single point with band energies (10 atoms, 121 k-points, bands at 4 k-points): 13 s on 4 vCPUs (AMD EPYC).", "Our DFT code, r²SCAN DFPT Γ-point phonons, permittivity and Born charges with their ground state (10 atoms, 128 k-points, 1,024-point k-mesh for the density and further k-points of its own for the field's response): 2.3 min on 16 vCPUs (AMD EPYC).", "pydefect, finite-size charge corrections, 22 runs: 2 to 6 s each on 4 vCPUs, summing to 66 s.", "Its runs, timed or not, include those on the perfect crystal, and the semilocal search for the defect's structures."]}}